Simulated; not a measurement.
{"formula": "NaCeMnWO6", "space_group": "R3m", "property": "magnetic ordering temperature, exchange couplings and magnons", "method": {"name": "r²SCAN+U (U = 1 eV on Ce, 1.7 eV on Mn and 3 eV on W) fit to collinear orders' energies, with a classical Monte Carlo", "program": "The DFT code and UppASD 6.0.2", "known_error": "On oxides and fluorides with a U it was mostly too low, and came within a quarter of the measured ordering temperature for 7 of 9 in our first test but only 1 of 11 in a second, where it gave 0.1 to 2 times the measured one, and it was far too high for a ferromagnetic iodide."}, "notes": ["These values belong to the calculated collinear order, which may well not be the real one, and another order would have others.", "The couplings are from the energies of collinear orders, with the relaxed crystal held. 25 runs were made, in cells of up to 40 atoms. The k-meshes have 16 to 36 points.", "The Curie–Weiss temperature is much rougher than an ordering temperature, and can have the wrong sign where couplings compete.", "With a U the couplings and magnons may still be too strong. Classical spins order too low, which can hide that in the temperature.", "The remaining notes are on the crystal's structure and ground state.", "An order of f orbitals can distort a crystal far more here than it really does.", "In our tests on oxides, the gap in r²SCAN with a U missed measured ones by 0.5 eV on average, and was about as often too wide as too narrow.", "r²SCAN+U can choose the wrong magnetic order, or give one to a crystal that really has none."], "caution": "Some of these results are doubtful; see the notes after them.", "structure": {"cell": {"a": 5.675, "c": 13.9}, "sites": [["Na", "3a", 0, 0, 0], ["Ce", "3a", 0, 0, 0.4932], ["Mn", "3a", 0, 0, 0.7652], ["W", "3a", 0, 0, 0.267], ["O", "9b", 0.1513, 0.8487, 0.3608], ["O", "9b", 0.1711, 0.8289, 0.865]], "relaxed_in": "r²SCAN+U (U = 1 eV on Ce, 1.7 eV on Mn and 3 eV on W)", "starting_structure": "a calculated one from the Alexandria database"}, "values": {"neel_temperature_K": null}, "ground_state": {"method": "r²SCAN+U", "program": "dft", "energy_above_hull_meV_per_atom": 98, "magnetic_order": "antiferromagnetic"}, "notes_on_the_results": {"notes": ["Because of the f moments of Ce, none of the figures below is given as a value.", "They are fitted to E = −Σ J e·e over pairs of unit vectors, so a positive J favours parallel spins. There are 16 couplings, out to 6.8 Å, which take in those of longer bonds. Of the couplings, 10 are too small to tell from none, and taken as none. The fit has no separate term for 2 bonds within that reach, the shortest at 6.82 Å, so their couplings are either missing or taken in by others. The fit misses the energies by 0.39 meV per spin, where those energies span 8.8 meV per spin. So large a misfit could hide weak couplings that matter, so the results are rough. The spins are Ce 1.0 and Mn 5.0 μB, by the orders' net moments. Spin–orbit coupling is left out, and the functional describes the f moments of Ce badly, so what follows may be far from the truth.", "The chief couplings in meV, each with the first atom's number of such neighbours and how their spins lie: Ce–Mn +0.83 (1 at 3.39 Å, opposed), +0.75 (2 at 3.39 Å, parallel); Mn–Mn −2.51 (6 at 5.68 Å, 67% opposed), −1.30 (2 at 5.68 Å, parallel), −1.05 (4 at 5.68 Å, opposed).", "All of one atom's couplings add up to: Ce +0.68, Mn +7.28 meV. In such a sum each counts as positive where it favours this order. In the model, parallel spins lie 6.3 meV per spin above this order, with the structure held.", "Cooled in UppASD, the model ends in a spiral or canted state, 0.36 meV per spin below this order. That gain is 15.2% of the cooled state's energy. In that state the Mn–Mn pairs at 5.68 Å that are parallel in this order have a mean cosine of −0.96, and the Mn–Mn pairs at 5.68 Å that are opposed in this order have a mean cosine of 0.00. The gain is under twice what the fit misses its own energies by, so it doesn't show which state is really lower.", "In a classical Monte Carlo (UppASD) the cooled state orders at 13 K, against 33 K in mean field. That state isn't the collinear order that was calculated. In one direction the order has next to no stiffness, so the Monte Carlo's figure depends much on the shape of the sample that was simulated, and isn't given as a value. The Curie–Weiss temperature is −78 K for these classical spins.", "With the same couplings, quantum spins that all had one S would have mean-field and Curie–Weiss temperatures (S + 1)/S times as large as these classical ones. But the model's moments differ in size, and if the real spins do too, no such factor holds.", "The remaining notes are on the crystal's structure and ground state.", "The crystal's relaxation began in space group F-43m with 10 atoms in the primitive cell, and didn't keep that symmetry.", "In rougher runs, whose k-points may differ, another magnetic order lies only 0.1 meV per Ce or Mn atom above the one that is given, and has a gap in r²SCAN+U that is about 0.4 eV wider."]}, "run_times": {"this_property": ["r²SCAN+U single point, 5 runs (20 atoms, 36 k-points, spin-polarised): 1.8 to 2.6 min each on 4 vCPUs (Intel Xeon), summing to 11 min.", "r²SCAN+U single point, 20 runs (40 atoms, spin-polarised): from 38 s (16 k-points) to 4.2 min (3×3×3 k-mesh) on 16 vCPUs, summing to 36 min.", "UppASD, classical Heisenberg Monte Carlo temperature scan with the model's ground state (4 spins and 18 couplings per cell, supercells of some thousands of spins): 50 s on 16 vCPUs (AMD EPYC).", "Together these used 10 vCPU-hours."]}}